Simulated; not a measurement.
{"material": "amorphous Al₄₆Hf₃₉Sc₁₅ oxide", "family": "amorphous high-κ oxides", "design": {"base": "Al", "second": "Hf", "second_percent": 39, "third": "Sc", "third_percent": 15, "fourth": null, "fourth_percent": 0, "nitrogen": 0}, "nominal_atomic_percent": {"Al": 17.07, "Hf": 14.47, "O": 62.89, "Sc": 5.57}, "method": "One cell of this glass, which learned potentials quenched from the melt and DFT then relaxed. One cell's values scatter about the glass's. Springs kept the hot anions from pairing. So fast a quench leaves more disorder than a real glass has, and the composition may really crystallise or unmix. VASP then calculated the cells in r²SCAN+rVV10 at one k-point, without spin. A cell counts as relaxed if no force is over 0.15 eV/Å. A learned potential proposes how the ions follow a strain or a field, and directions in which it slides are pinned. That can leave one cell's modulus a fifth too high. The moduli are Voigt's averages, an upper bound. Neighbours are counted within 1.32 times the cation's usual distance to its three nearest anions, and their means are over the cations. The mean bond length averages each kind of bond's median. The formation energy is from the elements' crystals and molecules, whose runs had their own cutoff and k-meshes, with no correction. The electrons' responses are plain r²SCAN's. The spectrum is of independent electrons on a finer mesh, with the empty bands raised by HSE06's shift. Tauc's line is fitted where α is 30,000 to 200,000 per cm, and no gap is given where it ends well below the cells' lowest transitions. The index is at 633 nm, from ε∞ in a finite field, with that spectrum's dispersion.", "check_against_measurements": {"summary": "Against measurements on dense films and bulk glasses of oxides and oxynitrides, this method's mean error, and its root-mean-square error in a change, were: density 1% low and 5% (45 cases); Young's modulus 18% low and 21% (29 cases); index 1% high and 3% (34 cases); dielectric constant κ 3% low and 37% (76 cases); Tauc gap 13% low and 23% (31 cases, and 1 with no value). Over amorphous materials of all sorts, they were 1% high and 2% for 50 bond lengths, and 1% high and 13% for 53 coordination numbers. No formation energy or thermal conductivity was compared.", "properties": {"density": {"bar": "met", "least_change_taken_as_resolved": "12%"}, "Young's modulus": {"bar": "missed, with an error in a change of 21% (23% among films), against a bar of 11% and 64% for predicting no change", "least_change_taken_as_resolved": "26%"}, "refractive index": {"bar": "missed, with an error in a change of 4.1% among films, against a bar of 3.5% and 19% for predicting no change", "least_change_taken_as_resolved": "7%"}, "dielectric constant κ": {"bar": "missed, with an error in a change of 37% (45% among films), against a bar of 15% and 90% for predicting no change", "least_change_taken_as_resolved": "57%"}, "Tauc gap": {"bar": "missed, with an error in a change of 23%, against a bar of 9% and 39% for predicting no change", "least_change_taken_as_resolved": "26%"}, "mean bond length": {"bar": "missed, with an error in a change of 2.7% among films, against a bar of 2% and 22% for predicting no change", "least_change_taken_as_resolved": "4%"}, "mean coordination number": {"bar": "missed, with an error in a change of 13% (15% among films), against a bar of 10% and 69% for predicting no change", "least_change_taken_as_resolved": "17%"}}}, "atoms_in_the_cell": {"Al": 17, "Hf": 15, "O": 63, "Sc": 5}, "density_g_per_cm3": 6.116, "youngs_modulus_gpa": 144.697, "mean_coordination": 5.459, "mean_bond_length_angstrom": 1.991, "formation_energy_ev_per_atom": -3.507, "static_dielectric_constant": 12.372, "refractive_index": 1.905, "tauc_gap_ev": 5.693, "bulk_modulus_gpa": 125.83, "shear_modulus_gpa": 55.298, "electronic_dielectric_constant": 3.543, "hse06_gap_between_levels_at_gamma_ev": 5.413, "failures": [], "structure_from_the_learned_potential": {"cubic_cell_side_angstrom": 10.597, "positions_angstrom": {"Al": [[8.907, 0.604, 4.03], [6.061, 0.678, 3.432], [6.678, 0.266, 0.302], [1.049, 0.31, 2.508], [2.516, 2.166, 8.745], [4.429, 8.293, 3.14], [3.047, 7.937, 0.792], [6.268, 3.406, 3.54], [7.042, 7.732, 0.495], [9.916, 4.312, 10.441], [7.012, 3.396, 0.27], [10.524, 7.401, 8.866], [8.417, 3.568, 5.567], [8.509, 5.537, 2.172], [7.507, 8.5, 7.946], [0.48, 2.804, 4.092], [1.507, 8.453, 4.391]], "Hf": [[5.615, 5.906, 9.211], [10.233, 4.252, 7.663], [5.149, 5.545, 2.054], [2.382, 5.17, 10.023], [3.34, 2.909, 3.99], [7.298, 8.24, 3.386], [10.253, 9.523, 6.665], [5.465, 3.553, 7.272], [2.711, 5.272, 6.878], [5.338, 0.401, 7.943], [2.96, 8.134, 8.449], [3.718, 0.418, 0.874], [10.222, 6.056, 4.788], [8.45, 1.476, 8.41], [1.666, 5.627, 2.294]], "O": [[1.798, 2.249, 5.18], [4.586, 4.425, 3.598], [9.66, 3.756, 4.365], [10.382, 8.46, 10.256], [2.653, 1.163, 2.604], [8.854, 5.189, 6.341], [0.826, 9.168, 2.869], [0.886, 4.389, 0.561], [6.047, 5.528, 7.275], [4.168, 2.141, 8.094], [3.48, 7.084, 6.705], [8.518, 4.304, 0.866], [7.66, 9.441, 0.493], [10.462, 1.287, 3.45], [6.401, 5.902, 0.468], [7.102, 5.093, 3.163], [1.547, 6.591, 4.041], [3.918, 7.014, 9.971], [5.076, 1.987, 3.994], [5.994, 3.423, 1.686], [1.676, 6.801, 0.611], [6.733, 8.04, 6.434], [1.649, 3.733, 8.417], [9.638, 3.036, 9.263], [1.255, 9.973, 5.459], [5.135, 0.245, 9.976], [1.662, 3.796, 3.19], [9.206, 2.664, 6.84], [5.559, 7.161, 4.29], [9.896, 0.171, 8.383], [6.665, 1.94, 7.394], [0.228, 0.175, 0.934], [7.526, 1.72, 10.322], [5.672, 0.598, 1.728], [5.82, 9.617, 3.964], [8.403, 6.973, 4.43], [3.913, 4.828, 8.535], [1.829, 0.793, 7.919], [9.215, 8.058, 7.773], [1.643, 6.415, 8.492], [2.672, 9.332, 10.2], [4.604, 9.064, 7.915], [3.544, 4.755, 0.986], [8.527, 9.778, 3.062], [10.196, 5.719, 2.712], [6.315, 3.962, 9.303], [2.466, 1.513, 10.352], [7.532, 1.702, 3.73], [3.814, 3.854, 5.97], [8.992, 0.046, 5.668], [8.358, 7.282, 1.686], [3.669, 9.259, 1.816], [1.097, 8.794, 8.088], [5.875, 7.833, 1.918], [3.295, 8.679, 4.456], [3.546, 6.87, 2.305], [7.247, 10.246, 8.268], [9.896, 5.632, 9.16], [4.47, 0.151, 6.123], [0.076, 7.87, 5.482], [6.837, 7.57, 9.297], [0.854, 4.977, 6.16], [6.688, 3.807, 5.372]], "Sc": [[2.527, 0.632, 6.115], [4.829, 8.643, 5.833], [9.718, 9.092, 1.361], [6.858, 6.142, 5.532], [0.884, 10.332, 9.655]]}}, "structure_relaxed_by_dft": {"cubic_cell_side_angstrom": 10.586, "positions_angstrom": {"Al": [[8.893, 0.603, 4.033], [6.036, 0.675, 3.432], [6.658, 0.27, 0.305], [1.046, 0.298, 2.522], [2.502, 2.157, 8.712], [4.431, 8.301, 3.14], [3.052, 7.931, 0.796], [6.263, 3.395, 3.533], [7.031, 7.722, 0.485], [9.909, 4.303, 10.428], [7.003, 3.393, 0.268], [10.516, 7.388, 8.849], [8.408, 3.554, 5.554], [8.507, 5.525, 2.173], [7.502, 8.485, 7.923], [0.486, 2.799, 4.082], [1.507, 8.436, 4.4]], "Hf": [[5.611, 5.899, 9.199], [10.211, 4.245, 7.651], [5.157, 5.567, 2.073], [2.386, 5.159, 10.02], [3.341, 2.947, 4.013], [7.294, 8.228, 3.371], [10.252, 9.527, 6.658], [5.451, 3.552, 7.265], [2.697, 5.28, 6.874], [5.343, 0.4, 7.934], [2.954, 8.135, 8.458], [3.701, 0.423, 0.873], [10.211, 6.049, 4.786], [8.439, 1.473, 8.394], [1.664, 5.629, 2.29]], "O": [[1.791, 2.253, 5.185], [4.597, 4.439, 3.606], [9.656, 3.756, 4.357], [10.367, 8.445, 10.243], [2.643, 1.15, 2.602], [8.835, 5.176, 6.329], [0.823, 9.14, 2.872], [0.886, 4.389, 0.563], [6.046, 5.522, 7.263], [4.146, 2.131, 8.052], [3.479, 7.089, 6.709], [8.507, 4.301, 0.861], [7.636, 9.431, 0.503], [10.45, 1.275, 3.461], [6.398, 5.902, 0.467], [7.115, 5.083, 3.182], [1.557, 6.574, 4.056], [3.918, 7.009, 9.962], [5.057, 1.986, 3.993], [5.99, 3.437, 1.688], [1.682, 6.798, 0.606], [6.729, 8.025, 6.41], [1.646, 3.73, 8.4], [9.619, 3.032, 9.251], [1.246, 9.976, 5.439], [5.126, 0.254, 9.958], [1.665, 3.793, 3.179], [9.201, 2.651, 6.827], [5.557, 7.138, 4.26], [9.887, 0.171, 8.379], [6.659, 1.948, 7.401], [0.231, 0.167, 0.944], [7.516, 1.718, 10.315], [5.65, 0.615, 1.726], [5.801, 9.595, 3.938], [8.406, 6.969, 4.422], [3.911, 4.826, 8.521], [1.826, 0.77, 7.893], [9.209, 8.047, 7.759], [1.645, 6.413, 8.482], [2.673, 9.33, 10.193], [4.601, 9.055, 7.919], [3.554, 4.759, 0.989], [8.526, 9.766, 3.068], [10.189, 5.72, 2.712], [6.299, 3.954, 9.294], [2.457, 1.517, 10.322], [7.515, 1.7, 3.723], [3.8, 3.866, 5.957], [8.954, 0.043, 5.676], [8.345, 7.268, 1.683], [3.668, 9.253, 1.817], [1.092, 8.787, 8.082], [5.861, 7.818, 1.906], [3.292, 8.672, 4.459], [3.54, 6.871, 2.31], [7.243, 10.226, 8.245], [9.888, 5.627, 9.152], [4.492, 0.129, 6.109], [0.093, 7.856, 5.5], [6.831, 7.566, 9.278], [0.846, 4.972, 6.164], [6.675, 3.788, 5.37]], "Sc": [[2.548, 0.624, 6.09], [4.82, 8.61, 5.846], [9.718, 9.074, 1.362], [6.857, 6.116, 5.512], [0.872, 10.33, 9.645]]}}, "run_times": ["melt and quench on the learned potential PET-MAD-S 1.6 (with VASP's single points, to correct its pressure), 6 runs (97 to 102 atoms): 6,060 to 6,931 s each on 4 vCPUs (AMD EPYC).", "r²SCAN+rVV10 relaxation in VASP, 6 runs (97 to 102 atoms): 439 to 992 s each on 16 vCPUs (AMD EPYC, Intel Xeon).", "r²SCAN response to a field in VASP, 4 runs (97 to 102 atoms): 1,494 to 1,857 s each on 16 vCPUs (AMD EPYC).", "r²SCAN+rVV10 force constants in VASP, 4 runs (97 to 102 atoms): 513 to 896 s each on 16 vCPUs (AMD EPYC, Intel Xeon).", "r²SCAN+rVV10 elastic constants in VASP, 6 runs (97 to 102 atoms): 869 to 1,498 s each on 16 vCPUs (AMD EPYC).", "HSE06 levels in VASP, 4 runs (97 to 102 atoms): 208 to 270 s each on 16 vCPUs (AMD EPYC, Intel Xeon).", "r²SCAN optical spectrum in VASP, 4 runs (97 to 102 atoms): 518 to 948 s each on 16 vCPUs (AMD EPYC)."]}